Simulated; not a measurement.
{"formula": "BeSe", "space_group": "P6_3mc", "property": "Bader charges", "method": {"name": "r²SCAN, with Bader's analysis of the density", "program": "our DFT code", "known_error": "In our tests on over 100 crystals, our DFT code's and VASP's mean charges of an element differed by 0.01 e in the median, and by about 0.3 e at most, in perchlorates, where our DFT code's match a calculation with all the electrons."}, "notes": ["A Bader charge is not an oxidation state: in a salt it's usually smaller, and in an alloy it also counts how the atoms share the space.", "Our own script averages the atoms' charges, and gives any maximum of the density on a bond between two like atoms of a non-metal or metalloid to those atoms.", "The remaining notes are on the crystal's structure and ground state.", "The gap in r²SCAN is typically 20 to 30% too narrow, by our tests."], "values": {"mean_charges_e": {"Be": 1.64, "Se": -1.64}, "mean_basin_volumes_Å3": {"Be": 2.3, "Se": 32.1}}, "structure": {"cell": {"a": 3.64, "c": 6.004}, "sites": [["Be", "2b", "1/3", "2/3", 0], ["Se", "2b", "1/3", "2/3", 0.3738]], "relaxed_in": "r²SCAN", "starting_structure": "a calculated one from the Alexandria database"}, "ground_state": {"method": "r²SCAN", "program": "our DFT code", "energy_above_hull_meV_per_atom": 7, "magnetic_order": "none"}, "notes_on_the_results": {"notes": ["The remaining notes are on the crystal's structure and ground state.", "The crystal lies 7 meV per atom above another structure of this formula, one from the Materials Project in space group F-43m."]}, "run_times": {"this_property": ["Our DFT code, r²SCAN single point with Bader charges (4 atoms, 600 k-points): 6 s on 4 vCPUs (AMD EPYC)."]}}